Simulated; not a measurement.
{"step": "MoONCl3* + H* → MoONCl2* + HCl*", "face": "β-Mo₂N(001)", "about": "Part of a network of reactions for the thermal atomic layer deposition of Mo2N on itself. The slab was cut from the crystal at rev-vdW-DF2's lattice (a = 4.244, c = 7.987 Å), and is 10.3 Å thick, with its lowest 67% of atoms held and Mo and N outermost. In rev-vdW-DF2 it had the lowest surface energy of 12 endings with the film's own formula, of 8 low-index faces that aren't polar, each in its smallest cell. In rev-vdW-DF2's tests of this slab with Cl, CO and an adatom, a finer k-mesh than the energies' moved an energy of adsorption by up to 0.03 eV (1.3%), a wider cell (where the site was the same) by 0.01 eV (0.4%), and more held layers by 0.01 eV (0.6%), where the percentages are of those energies' mean size. In rev-vdW-DF2 3.5% of the bulk crystal's phonon modes are imaginary, down to 125i cm⁻¹, so it may distort, though this slab didn't. By that functional's static energies this ending would take up more N wherever the film is stable, so a lone fragment here binds to a face that would probably be partly covered. Vibrations are taken on a rigid slab, so by the reduced mass the stretch of a bond to one of its N, other than H's, can be a quarter or more too low. The film is taken to be this form of the crystal, though it may grow in another, or be amorphous.", "method": "Plane-wave PAW DFT in our DFT code. rev-vdW-DF2 made the structures and vibrations, from starts that learned potentials proposed, and r²SCAN+rVV10, optB88-vdW and RPBE are single points on those structures. optB88-vdW is close kin to rev-vdW-DF2, so their agreement shows little, and RPBE has no dispersion, so it binds large fragments too weakly. A star marks what is adsorbed. Each fragment is alone in its cell on a clean face, where a film that grows is crowded and rough. Energies are electronic, with no zero-point energy unless they say so. The slab is Mo72N36, with its lowest 72 atoms held, in a cell of 1.08 nm² by 27.5 Å, with a dipole correction. Its k-mesh is 2×2 shifted for structures and 3×3 shifted for energies, which are extrapolated from a Gaussian smearing of 0.2 eV. Each energy had a search for lower electronic states. rev-vdW-DF2's also tested for a magnet, and the other methods have spin only where it found one. Wavenumbers are with the slab held still, so by the reduced mass the stretch of a bond to one of its atoms is too low, by up to about half where that atom is much the lighter. Reactants and products are each at their lowest found, and apart, from runs that aren't among those timed here. Atoms count as bonded within 1.22 times the sum of their covalent radii plus 0.1 Å, and hollows of different stacking aren't told apart.", "search": "The learned potential PET-MAD began 18 scans and 40 guesses with the bonds half made, and refined the lowest, which it also tried at 24 other places. Another learned potential climbed from 32 copies of the lowest tops. DFT tried 3 of the lowest paths, and a lower one may exist. Moves between sites and conformers are taken to be faster than the step. One calculator jumped between all these structures, which is the likely cause of any warning on its trajectory's energy.", "known_errors": ["Against 15 barriers of small molecules on Ru, Rh, Ir and NiAl, derived from measurements (three are those of functionals that match molecular beams, one of them RPBE), the mean absolute error was 0.41 eV (46% of the mean size) in rev-vdW-DF2, 0.50 (55%) in r²SCAN+rVV10, 0.35 (39%) in optB88-vdW and 0.16 (18%) in RPBE. On average rev-vdW-DF2 put the 7 from the gas 0.56 eV (77%) too low, the 5 splittings on the surface 0.29 eV (31%) too low and the 3 recombinations 0.28 eV (22%) too high. In rev-vdW-DF2, 29 differences between them of over 0.2 eV (0.87 on average) were 58% off, and 86% had the right sign. So rev-vdW-DF2 missed our pass mark (0.2 eV and 25%, with differences under 50% off and 85% right in sign). RPBE met it. Trends between faces are barely tested. No measured case had a halogen, a precursor or a large ligand, or was on Mo or a silicide.", "In all 26 whole reactions that were checked against tabulated enthalpies (of metal halides, carbonyls and RuO₄), all four methods put the way from the gaseous precursor to the film too far uphill, by a mean 1.6 to 1.9 eV a molecule (47% to 57% of the mean size). Their spread doesn't show this error, and how it's shared among the steps is unknown.", "A random 162 steps were searched again on PET-MAD alone, about three times as hard and from another seed. In rev-vdW-DF2 its top was over 0.1 eV lower (about 14% of a typical barrier) in 24, and that much higher in 11. Only 10 of the lower ones were converged saddles that lead to the products, and those were at most 0.5 eV lower.", "As a test of the program alone, VASP made r²SCAN+rVV10 single points on the same structures for 1099 steps of smaller fragments without spin. Its barriers differed from our DFT code's by a mean 0.004 eV (0.6% of their mean size), and by at most 0.03."], "outcome": "The top is a saddle that was converged on DFT's forces, with a negative curvature along its mode. DFT relaxations from its two sides gave the structures before and after it. Those could stop at 0.05 eV/Å, so either may be a shelf and no true minimum. The saddle's mode hardly changes the reacting Mo–Cl or Cl–H distance, so it's mainly another motion, such as a turn, a slide or an approach to the slab.", "top_above_the_reactants_eV": {"rev-vdW-DF2": 2.2, "r²SCAN+rVV10": 2.3, "optB88-vdW": 2.16, "RPBE": 2.03, "range": "0.27 eV, 12% of their mean size (0.14 eV without RPBE)"}, "reaction_energy_eV": {"rev-vdW-DF2": 0.6, "r²SCAN+rVV10": 0.49, "optB88-vdW": 0.52, "RPBE": 0.05, "range": "0.55 eV, 133% of their mean size (0.11 eV without RPBE)", "signs": "agree"}, "rates": {"about": "By transition-state theory, at kT/h over the highest in free energy of the top and the two sides, with no tunnelling, diffusion or count of equivalent paths. Where two fragments meet, a constant is per site, and is to be multiplied by both coverages. The adsorbate's atoms vibrate harmonically on a rigid slab, with imaginary modes and those under 50 cm⁻¹ raised to that, which understates the entropy of what is loosely bound.", "°C": [200, 300, 400], "forward": {"rev-vdW-DF2_zero_point_change_to_the_top_eV": 0.04, "rev-vdW-DF2_prefactor_over_the_top_at_300_°C_per_s": "1.2e+14", "log10_rate_constant_per_s": {"rev-vdW-DF2": [-9.9, -5.6, -2.6], "r²SCAN+rVV10": [-10.9, -6.5, -3.4], "optB88-vdW": [-9.4, -5.2, -2.3], "RPBE": [-8.1, -4.1, -1.4], "range": [2.8, 2.4, 2.0], "range_without_RPBE": [1.5, 1.3, 1.1]}}, "backward": {"rev-vdW-DF2_zero_point_change_to_the_top_eV": -0.01, "rev-vdW-DF2_prefactor_over_the_top_at_300_°C_per_s": "4.5e+12", "log10_rate_constant_per_s": {"rev-vdW-DF2": [-4.3, -1.3, 0.7], "r²SCAN+rVV10": [-6.6, -3.2, -0.8], "optB88-vdW": [-4.7, -1.6, 0.5], "RPBE": [-8.3, -4.7, -2.1], "range": [4.0, 3.4, 2.8], "range_without_RPBE": [2.3, 1.9, 1.5]}}}, "in_rev-vdW-DF2": {"apart": {"MoONCl3*": "Mo to 4 Mo; Cl to 1 Mo (×3); N to 5 Mo; O to 1 Mo", "H*": "H to 4 Mo", "MoONCl2*": "Mo to 4 Mo; Cl to 1 Mo (×2); N to 1 Mo; O to 1 Mo", "HCl*": "Cl to 1 Mo"}, "along_the_path": {"before": {"eV_against_the_top_on_the_structures_mesh": -2.05, "parting_Mo1–Cl3_Å": 2.52, "forming_Cl3–H7_Å": 2.92, "bonded": "Mo to 4 Mo; Cl to 1 Mo (×3); N to 4 Mo; O to 1 Mo; H to 3 Mo"}, "top": {"eV_against_the_top_on_the_structures_mesh": 0.0, "parting_Mo1–Cl3_Å": 3.45, "forming_Cl3–H7_Å": 1.31, "bonded": "Mo to 4 Mo; Cl to 1 Mo (×3); N to 4 Mo; O to 1 Mo"}, "after": {"eV_against_the_top_on_the_structures_mesh": -0.13, "parting_Mo1–Cl3_Å": 3.59, "forming_Cl3–H7_Å": 1.33, "bonded": "Mo to 4 Mo; Cl to 1 Mo (×3); N to 4 Mo; O to 1 Mo"}}, "at_the_top": {"bonds_to_the_slab_Å": {"Mo1–Mo(s)": [2.73, 2.84, 2.91, 3.23], "Cl2–Mo(s)": [2.51], "Cl3–Mo(s)": [2.75], "Cl4–Mo(s)": [2.53], "N5–Mo(s)": [2.03, 2.03, 2.17, 2.26], "O6–Mo(s)": [2.07]}, "own_bonds_Å": {"Mo1–Cl2": 2.46, "Mo1–Cl4": 2.45, "Mo1–N5": 1.95, "Mo1–O6": 1.81, "Cl3–H7": 1.31}, "bader_charge_e": -2.01, "bader_charges_e": {"Mo1": 1.43, "Cl2": -0.6, "Cl3": -0.3, "Cl4": -0.57, "N5": -1.32, "O6": -0.94, "H7": 0.29}, "work_function_eV": {"clean": 4.15, "with_it": 4.14}, "d_band_centre_of_the_bonded_atoms_when_clean_eV": -0.33, "largest_move_of_a_slab_atom_Å": 0.44, "wavenumbers_cm-1": "199i 42 65 87 90 96 107 142 169 189 191 226 264 295 308 360 442 564 687 717 2570", "structure_Å": "Mo1 0.00 0.00 1.66; Cl2 -1.81 -1.53 2.31; Cl3 -2.38 2.31 2.60; Cl4 1.58 -1.76 2.29; N5 -0.56 0.42 -0.15; O6 1.10 1.43 1.81; H7 -3.52 1.68 2.63; Mo(s) -1.74 -1.41 -0.19; Mo(s) 1.34 1.64 -0.23; Mo(s) -1.98 1.87 -0.08; Mo(s) 1.42 -1.39 -0.21; Mo(s) -0.06 0.07 -2.09"}}, "run_times": ["a search for a fragment's poses with the learned potential PET-MAD (114 atoms): 1,517 s on 16 vCPUs (Intel Xeon).", "a search for a step's saddles with the learned potential PET-MAD (115 atoms): 4,420 s on 16 vCPUs (Intel Xeon).", "rev-vdW-DF2 search for a saddle and its ends in our DFT code, with the learned potential PET-MAD choosing the steps, 2 runs (115 atoms): 1,476 to 1,611 s each on 16 vCPUs (AMD EPYC, Intel Xeon).", "rev-vdW-DF2 relaxation of a slab in our DFT code (108 atoms): 56 s on 16 vCPUs (AMD EPYC).", "rev-vdW-DF2 single point on a slab in our DFT code, with a search for lower electronic states, 3 runs (108 to 115 atoms): 31 to 1,487 s each on 16 vCPUs (AMD EPYC, Intel Xeon).", "r²SCAN+rVV10 single point on a slab in our DFT code, with a search for lower electronic states, 2 runs (108 to 115 atoms): 205 to 227 s each on 16 vCPUs (AMD EPYC).", "optB88-vdW single point on a slab in our DFT code, with a search for lower electronic states, 2 runs (108 to 115 atoms): 69 to 95 s each on 16 vCPUs (AMD EPYC, Intel Xeon).", "RPBE single point on a slab in our DFT code, with a search for lower electronic states, 2 runs (108 to 115 atoms): 94 to 122 s each on 16 vCPUs (AMD EPYC, Intel Xeon).", "searches for saddles and their ends with a learned potential, and not DFT (115 atoms): 42 s on one shared H100.", "rev-vdW-DF2 force constants of an adsorbate by finite differences in our DFT code, 2 runs (115 atoms): 393 to 1,007 s each on 16 vCPUs (AMD EPYC, Intel Xeon)."]}